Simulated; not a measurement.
{"material": "amorphous Si₅₅N₂₂H₁₇O₆ at 2.617 g/cm³", "nominal_atomic_percent": {"H": 17.0, "N": 22.0, "O": 6.0, "Si": 55.0}, "how_its_cells_were_made": "Learned potentials (NEPs) cooled 6 melts of about 114 atoms (starting temperature 3200 to 3800 K) at 7 to 120 K/ps, at the stated density. Of several coolings of each, the amorphous one of lowest energy was annealed by the learned potential PET-MAD. The amorphous ones were 5 from NEP89 and 1 from the NEP fitted to PBEsol. VASP, in r²SCAN+rVV10 without spin, then relaxed each glass's atoms at 0 K. Springs hindered gas molecules from forming while it was hot, and O from bonding to C or H. The density is an input. So fast a quench leaves far more dangling bonds than a real film has, and the composition may really crystallise or unmix.", "cell": "Number 5 of 6. One cell's values scatter about the glass's.", "atoms_in_the_cell": {"H": 20, "N": 24, "O": 6, "Si": 61}, "structure": {"method": "A learned potential's quench, last relaxed in r²SCAN+rVV10 by our DFT code.", "cubic_cell_side_angstrom": 11.117, "positions_angstrom": {"H": [[9.7, 6.84, 1.13], [9.92, 3.6, 0.72], [6.66, 1.58, 3.33], [6.57, 9.05, 8.48], [2.94, 7.5, 5.57], [10.96, 4.09, 4.81], [0.01, 10.09, 4.73], [7.2, 4.66, 0.43], [4.52, 3.72, 8.92], [7.91, 8.09, 1.2], [5.12, 7.39, 8.78], [7.82, 8.24, 3.37], [3.96, 2.72, 5.67], [6.67, 9.97, 1.88], [2.46, 2.51, 6.93], [10.34, 2.84, 10.22], [4.35, 4.81, 5.4], [2.2, 5.03, 5.1], [1.22, 5.44, 0.77], [8.95, 9.66, 7.02]], "N": [[8.46, 5.5, 7.57], [2.24, 0.57, 2.29], [0.52, 1.76, 8.42], [1.72, 6.68, 9.55], [9.76, 6.79, 5.65], [0.68, 8.5, 6.37], [0.14, 8.73, 10.62], [7.23, 7.72, 6.48], [8.77, 0.89, 8.7], [1.5, 4.28, 9.41], [7.5, 5.44, 4.83], [0.93, 7.05, 4.02], [4.24, 6.81, 1.31], [2.82, 3.16, 1.43], [8.55, 9.51, 10.16], [2.05, 9.28, 8.6], [1.05, 1.89, 11.11], [1.55, 0.08, 6.54], [4.04, 9.63, 1.88], [5.78, 8.72, 10.97], [2.36, 9.65, 4.25], [9.91, 7.61, 8.42], [7.5, 6.94, 9.88], [10.67, 10.22, 8.32]], "O": [[3.03, 2.19, 9.34], [0.49, 5.83, 7.23], [3.04, 5.58, 7.39], [9.68, 5.31, 9.95], [2.98, 8.58, 10.88], [1.35, 9.18, 1.79]], "Si": [[9.26, 1.41, 5.16], [7.08, 3.54, 10.54], [10.79, 0.85, 0.17], [3.67, 1.71, 4.64], [10.46, 0.66, 8.99], [3.52, 10.13, 8.77], [6.32, 10.84, 5.94], [1.98, 5.65, 3.77], [7.48, 8.31, 10.93], [5.93, 0.72, 9.65], [5.54, 9.51, 9.44], [1.58, 1.63, 3.57], [10.31, 7.17, 4.04], [8.18, 6.34, 6.11], [2.07, 5.39, 10.65], [0.94, 9.84, 7.42], [5.88, 6.33, 9.56], [6.09, 1.83, 0.66], [9.03, 3.85, 7.47], [9.25, 3.7, 9.76], [2.48, 1.53, 0.9], [8.87, 6.36, 8.99], [7.1, 6.11, 3.21], [4.28, 8.41, 0.71], [5.79, 4.36, 8.43], [8.11, 0.11, 10.16], [10.62, 3.12, 5.9], [4.53, 3.53, 1.16], [5.48, 7.59, 6.17], [8.97, 9.04, 3.92], [4.35, 5.57, 0.06], [4.5, 9.66, 6.7], [0.09, 9.75, 0.9], [5.61, 0.71, 3.95], [4.04, 6.36, 2.99], [2.51, 10.02, 2.56], [8.6, 2.58, 3.21], [4.54, 5.48, 6.72], [10.81, 0.22, 4.02], [7.97, 9.23, 6.01], [7.96, 1.04, 7.17], [10.23, 3.92, 2.14], [10.05, 9.01, 9.39], [6.92, 3.12, 6.79], [9.51, 10.46, 2.27], [9.32, 6.03, 2.31], [1.47, 3.71, 2.51], [7.0, 3.8, 4.54], [8.56, 1.16, 1.18], [10.78, 7.21, 6.94], [5.53, 1.38, 7.44], [1.46, 2.6, 9.58], [1.76, 8.19, 5.02], [1.69, 8.3, 9.94], [1.69, 5.57, 8.26], [2.91, 10.78, 5.49], [1.19, 1.77, 6.84], [3.67, 0.88, 10.12], [5.51, 9.85, 2.79], [5.38, 4.45, 3.05], [5.56, 7.81, 3.88]]}}, "density": {"method": "It's an input.", "g_per_cm3": 2.62}, "pressure": {"method": "The static pressure at that density, in r²SCAN+rVV10 by our DFT code.", "known_error": "It was within 1.5 GPa of VASP's in 19 films. It depends on the quench, and isn't a prediction of a deposited film's stress.", "gpa": 6.3}, "thermal_conductivity": {"method": "Calculated by the harmonic theory of Allen and Feldman, in r²SCAN+rVV10 without spin, by our plane-wave PAW DFT code. That relaxed the cell's atoms again at its volume, to 0.003 eV/Å, and found its force constants by perturbation theory, at 500 eV and the k-point (¼, ¼, ¼). They were interpolated to 4×4×4 wavevectors, with the long-ranged forces of the Born charges. A mode's diffusivity sums its couplings to the others by the heat flux, and we gave that sum's delta function a Gaussian's standard deviation of 1.4 meV, which is four spacings of the lower half of the modes. The modes have Bose–Einstein statistics, and the structure is frozen at every temperature. Anharmonicity, the long free paths of sound waves, any electrons' heat and a film's interfaces are left out.", "known_error": "It failed its check, and can read far too low. For 17 films of silicon nitride, silicon and carbon at room temperature, it gave a median 0.7 of the measured value, and 0.4 to 1.0 for eight in ten. It told them apart no better than one constant does. Hydrogenated silicon came out at a third of the measured value, and a bulk diamond-like carbon at under a tenth. Three carbon films read 0.8 to 1.5 at room temperature, and 0.4 to 0.9 at 100 K.", "cautions": ["Some of these results are doubtful; see the notes after them."], "at_300_k_w_per_m_k": 0.778, "along_x_y_and_z_at_300_k_w_per_m_k": [0.795, 0.796, 0.742], "by_temperature_w_per_m_k": {"100 K": 0.396, "150 K": 0.556, "200 K": 0.66, "250 K": 0.73, "300 K": 0.778, "400 K": 0.837, "500 K": 0.869, "600 K": 0.889}, "notes_on_the_results": {"cautions": ["In this cell, halving or doubling the Gaussian changes the value at 100 K by 15%."]}}, "dielectric_response": {"method": "Perturbation theory in r²SCAN+rVV10 by our DFT code, on a shifted 2×2×2 mesh, with the ions' part from the harmonic modes at Γ. One soft mode can dominate that part in a cell.", "known_error": "These weren't checked against measurements, and defect levels in a quenched cell's gap can inflate them. In 16 cells the electronic constant was a median 7% above that of a method in VASP, and the static one 11%.", "electronic_dielectric_constant": 10.2, "static_dielectric_constant": 14.2, "mean_born_charges_e": {"H": -0.6, "N": -3.02, "O": -2.48, "Si": 1.63}}, "run_times": ["r²SCAN+rVV10 relaxation, perturbation theory with a field and Allen–Feldman sums in our DFT code (111 atoms): 838 s on 16 vCPUs (AMD EPYC)."]}